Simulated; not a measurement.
{"formula": "Y4CoCu3", "space_group": "Pmm2", "property": "relaxed structure and formation energy", "method": {"name": "r²SCAN", "program": "dft", "known_error": "On magnetic metals in our tests, it missed measured formation enthalpies by 0.08 eV per atom and volumes by 2% on average. Its competing phases and elements may have used any of our builds. Put on one zero, their energies agreed within 0.13 meV per atom in nine of ten, but about one magnetic run in fifty ended in another state."}, "notes": ["A learned potential took the relaxation's first steps, and DFT finished it. No distortion of lower symmetry was looked for, except any that an order of spins or orbitals brings, so the crystal may be unstable against one.", "The hull is built from a list of measured and predicted phases of these elements, in the same method. Most of those were relaxed by a learned potential and then loosely by DFT, which in a few left the potential's cell as it was.", "In our tests the cohesive energies of 22 transition metals missed by 0.4 eV per atom on average, and a compound carries its elements' errors in proportion.", "The states at the Fermi level are averaged over about 0.1 eV.", "A label such as Y1 counts that element's sites, in the structure's order.", "The formation energy is relative to hcp Y (ferromagnetic in r²SCAN, unlike the real metal; the moments lower that metal by about 40 meV per Y atom), ferromagnetic fcc Co (lower in r²SCAN than its usual form) and fcc Cu.", "Our list of phases has no other structure of this formula, so none was compared.", "r²SCAN puts the magnetic metals Cr, Fe and Co too low in energy beside many of their compounds, so one that has been made can seem unstable, most of all where that element is among its competing phases. In our tests, the formation energies of CoSb, Co₂P, Zr₂Co, HfCo₂, FeGe, FeSi and Cr₃Si lay about 0.1 to 0.2 eV per atom above measured ones, but those of Pt's alloys with Cr or Fe (CrPt₃, FePt, FePt₃ and Fe₃Pt) lay about as far below.", "r²SCAN can give a metal moments that are too large, or that the real one lacks, and can choose the wrong order."], "caution": "Some of these results are doubtful; see the notes after them.", "structure": {"cell": {"a": 3.726, "b": 4.435, "c": 10.272}, "sites": [["Y", "1a", 0, 0, 0], ["Y", "1b", 0, 0.5, 0.2871], ["Y", "1c", 0.5, 0, 0.5124], ["Y", "1d", 0.5, 0.5, 0.7854], ["Co", "1a", 0, 0, 0.7197], ["Cu", "1b", 0, 0.5, 0.5766], ["Cu", "1c", 0.5, 0, 0.2148], ["Cu", "1d", 0.5, 0.5, 0.0781]], "relaxed_in": "r²SCAN", "before_relaxation": {"source": "a calculated one from the Alexandria database", "space_group": "Pmm2", "cell": {"a": 3.755, "b": 4.366, "c": 10.386}, "sites": [["Y", "1a", 0, 0, 0], ["Y", "1b", 0, 0.5, 0.2936], ["Y", "1c", 0.5, 0, 0.5199], ["Y", "1d", 0.5, 0.5, 0.789], ["Co", "1a", 0, 0, 0.7239], ["Cu", "1b", 0, 0.5, 0.5817], ["Cu", "1c", 0.5, 0, 0.2207], ["Cu", "1d", 0.5, 0.5, 0.0805]]}}, "values": {"formation_energy_eV_per_atom": -0.183, "energy_above_hull_meV_per_atom": 28, "cohesive_energy_eV_per_atom": 4.29, "band_gap_eV": 0.0, "states_at_fermi_level_per_eV_per_atom": 0.68, "unenhanced_sommerfeld_coefficient_mJ_per_K2_per_mol_of_atoms": 1.61, "density_g_per_cm3": 5.92, "volume_Å3_per_atom": 21.21, "magnetic_order": "ferromagnetic", "kind_of_order_is_decided_in_this_method": false, "net_moment_μB_per_formula_unit": 0.56, "dimensions_of_bonding": 3, "is_polar": true, "nearest_neighbours_Å": {"Cu–Cu": 2.62, "Co–Cu": 2.66, "Y–Co": 2.83, "Y–Cu": 2.84}, "neighbours": {"Y1": "1 Co at 2.88 Å, 6 Cu (2 at 2.89 and 4 at 3.01 Å) and 8 Y (4 at 3.64, 2 at 3.69 and 2 at 3.73 Å)", "Y2": "7 Cu (2 at 2.84, 1 at 2.97 and 4 at 2.99 Å) and 8 Y (2 at 3.69, 4 at 3.71 and 2 at 3.73 Å)", "Y3": "2 Co at 2.83 Å, 5 Cu (4 at 2.97 and 1 at 3.06 Å) and 2 Y at 3.57 Å", "Y4": "3 Cu (2 at 2.84 and 1 at 3.01 Å), 4 Co at 2.97 Å and 8 Y (2 at 3.57, 4 at 3.64 and 2 at 3.73 Å)", "Co": "2 Cu at 2.66 Å and 7 Y (2 at 2.83, 1 at 2.88 and 4 at 2.97 Å)", "Cu1": "2 Co at 2.66 Å and 7 Y (2 at 2.84 and 5 at 2.97 Å)", "Cu2 and Cu3": "2 Cu at 2.62 Å and 7 Y at 2.84 to 3.06 Å"}, "shortest_distances_of_other_pairs_Å": {"Co–Co": 3.73}, "lowest_mixture_of_other_formulas": [{"formula": "YCu", "space_group": "Pnma", "share_of_atoms": 0.75, "formation_energy_eV_per_atom": -0.242, "structure_is_from": "the Materials Project"}, {"formula": "YCo", "space_group": "R-3m", "share_of_atoms": 0.25, "formation_energy_eV_per_atom": -0.116, "structure_is_from": "the Materials Project"}], "energy_above_that_mixture_meV_per_atom": 28}, "notes_on_the_results": {"notes": ["The relaxed crystal is itself among the listed phases, one from Alexandria.", "The magnetic order is undecided, since the lowest states are too close to rank with confidence."]}, "run_times": {"relaxation_and_ground_state": ["The learned potential PET-OMat, first guess at the structure, which DFT may not use (8 atoms): 10 s on 4 vCPUs (AMD EPYC).", "r²SCAN single point, 7 runs (8 atoms): from 19 s (252 k-points, light settings) to 51 s (288 k-points, spin-polarised, light settings) on 4 vCPUs (AMD EPYC), summing to 4.5 min.", "r²SCAN single point, 11 runs (spin-polarised): from 24 s (16 atoms, 144 k-points, light settings) to 70 s (32 atoms, 72 k-points, light settings) on 16 vCPUs (AMD EPYC), summing to 6.8 min.", "r²SCAN relaxation, 3 runs (spin-polarised): from 37 s (8 atoms, 240 k-points, 6 steps) to 73 s (16 atoms, 120 k-points, 5 steps) on 16 vCPUs (AMD EPYC), summing to 2.8 min.", "r²SCAN single point with band energies (8 atoms, 528 k-points, bands at 255 k-points, spin-polarised): 51 s on 16 vCPUs (AMD EPYC).", "Together these used 3.1 vCPU-hours."]}}